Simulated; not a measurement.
{"formula": "Nb12PdIn3", "space_group": "Pmmm", "property": "electric field gradients and quadrupole couplings", "method": {"name": "r²SCAN", "program": "dft", "known_error": "In our tests on 74 crystals, 83 quadrupole couplings of various elements lay typically 10% from the measured ones, and within 25% four times in five, though small ones can be far off."}, "notes": ["Spin–orbit coupling is left out, which can move the gradients at and beside In. In our tests it moved some heavy elements' by next to nothing, and Bi's in Bi₂Se₃ by over half."], "caution": "Some of these results are doubtful; see the notes after them.", "structure": {"cell": {"a": 5.254, "b": 5.268, "c": 10.597}, "sites": [["Nb", "2m", 0, 0.257, 0], ["Nb", "2n", 0, 0.244, 0.5], ["Nb", "2s", 0.5, 0, 0.1167], ["Nb", "2s", 0.5, 0, 0.37], ["Nb", "4x", 0.2539, 0.5, 0.2442], ["Pd", "1f", 0.5, 0.5, 0], ["In", "1h", 0.5, 0.5, 0.5], ["In", "2q", 0, 0, 0.2501]], "relaxed_in": "r²SCAN", "starting_structure": "a guess, made by putting other elements into a known structure and scaling its cell"}, "values": {"sites": null}, "ground_state": {"method": "r²SCAN", "program": "dft", "energy_above_hull_meV_per_atom": 46, "magnetic_order": "none"}, "notes_on_the_results": {"notes": ["The gradients are for atoms at rest. Vzz is the tensor's principal value of largest size, in 10²¹ V/m², and η its asymmetry. C_Q is the size of eQVzz/h, for ¹¹⁵In, which has spin 9/2 and Q = +772 mb (Stone, IAEA, INDC(NDS)-0833, 2021). A site's number counts its element's sites in the structure's order. None is given as a value, since a gradient at In didn't settle.", "At In1, Vzz = −0.92 along b and η = 0.77, so ¹¹⁵In has C_Q = 17.2 MHz and its highest NQR line at 2.72 MHz. A coarser mesh of k-points changes it by 6%.", "The gradient at In2 didn't settle, since its Vzz of about +0.38 changes by 0.10 on a coarser mesh of k-points.", "By Löwdin's projections, In1's p orbital along the axis of Vzz holds 0.85 electrons, and the two across it 0.84 each on average. These counts move charge from anions to cations, so they compare only between sites with like neighbours, and to about 0.03 electron. In our tests an imbalance of under 0.2 electron followed the gradient poorly.", "Vzz at other sites: Nb1 +5.29 (with η = 0.91, so of unsure sign), Nb2 +11.1, Nb3 +12.0, Nb4 +3.16, Nb5 +9.22, Pd +0.87.", "At another element's site that isn't called unsure, a coarser mesh of k-points may change the gradient by up to a quarter, or by 0.04 × 10²¹ V/m² where it is small."]}, "run_times": {"this_property": ["r²SCAN single point with electric field gradients, 2 runs (16 atoms): 17 s (294 k-points) and 21 s (648 k-points) on 16 vCPUs (Intel Xeon).", "r²SCAN single point (16 atoms, 294 k-points): 22 s on 16 vCPUs (Intel Xeon).", "Together these used 16 vCPU-minutes."]}}